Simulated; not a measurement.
{"formula": "K2MnPO3F4", "space_group": "P2_1/c", "property": "altermagnetism and spin splitting", "method": {"name": "r²SCAN+U (U = 1.7 eV on Mn)", "program": "dft", "known_error": "Its classing of a given order agreed with a second analysis for all 137 antiferromagnets in our tests, and r²SCAN overstated the largest splitting by 40% in the one metal that we set against photoemission (Yang et al., arXiv:2405.12575)."}, "notes": ["These values belong to the calculated collinear order, which may well not be the real one, and another order would have others.", "In the calculated order, spins are opposed in all of the Mn1–Mn2 pairs at 3.75 Å. An element's sites are numbered as they come in the structure. The real crystal's pattern can be another.", "The splittings leave out spin–orbit coupling, and are between each band and the same band of the other spin at its k-point. A mean splitting is over a mesh of 251 k-points that is skewed to keep off the planes where symmetry allows no splitting. Bands are paired in order of energy, which understates a splitting where they cross.", "The remaining notes are on the crystal's structure and ground state.", "In our tests on five chlorides and bromides, the gap in r²SCAN with a U was up to 1.5 eV too narrow. We have tested no fluoride, whose gap may be several eV too narrow.", "r²SCAN+U can choose the wrong magnetic order, or give one to a crystal that really has none."], "caution": "Some of these results are doubtful; see the notes after them.", "values": {"is_altermagnet": true, "largest_spin_moment_within_a_sphere_μB": 3.28, "wave_type": "d", "mean_splitting_in_the_top_1_eV_of_filled_states_eV": 0.001, "mean_splitting_in_the_bottom_1_eV_of_empty_states_eV": 0.0, "largest_splitting_in_those_filled_states_eV": 0.005, "is_clearly_below_other_sorts_of_order": false, "best_other_order_less_best_altermagnet_meV_per_magnetic_atom": 0.0}, "structure": {"cell": {"a": 6.78, "b": 7.499, "c": 13.894, "beta": 104.52}, "sites": [["K", "4e", 0.1038, 0.3405, 0.2538], ["K", "4e", 0.4897, 0.251, 0.558], ["Mn", "2a", 0, 0, 0], ["Mn", "2c", 0, 0, 0.5], ["P", "4e", 0.2911, 0.7393, 0.154], ["O", "4e", 0.1468, 0.6026, 0.6259], ["O", "4e", 0.2675, 0.5997, 0.0715], ["O", "4e", 0.3015, 0.6721, 0.2557], ["F", "4e", 0.1134, 0.0558, 0.3964], ["F", "4e", 0.0943, 0.254, 0.0667], ["F", "4e", 0.2332, 0.5026, 0.4546], ["F", "4e", 0.4917, 0.1809, 0.8463]], "relaxed_in": "r²SCAN+U (U = 1.7 eV on Mn)", "starting_structure": "a measured one from the Crystallography Open Database"}, "ground_state": {"method": "r²SCAN+U", "program": "dft", "energy_above_hull_meV_per_atom": 0, "magnetic_order": "antiferromagnetic"}, "notes_on_the_results": {"notes": ["It is an altermagnet, of d-wave type. No translation or inversion takes one spin's atoms to the other's, but a twofold screw rotation does. So the two spins' bands are split, with a sign that changes across two surfaces through Γ. Of the orders that were searched, the best that isn't an altermagnet lies within 0.5 meV per Mn of it, which is too close to rank. That compares the best order of each sort on the structure and k-points of the search's rougher runs, and so leaves out what each gains by relaxing. The two oppose about the same shares of the near pairs of spins, so a list of orders by those shares may show them as one. An order that alternates from cell to cell is no altermagnet. For each of the 7 distinct ways to double the cell, the one that is most like this order was also run, with no atom moved from this order's own relaxed structure. The lowest of those, which alternates across the (001) planes, lies within 0.5 meV per Mn of it, which is too close to rank. The energy that is given for the best other order counts the lowest of the doubled cells too.", "The remaining notes are on the crystal's structure and ground state.", "The crystal's relaxation moved far from the starting structure."]}, "run_times": {"this_property": ["r²SCAN+U single point with band energies (44 atoms, 75 k-points, bands at 125 k-points, spin-polarised): 3.7 min on 16 vCPUs (AMD EPYC).", "r²SCAN+U single point, 8 runs (spin-polarised): from 46 s (44 atoms, 32 k-points) to 96 s (88 atoms, 16 k-points) on 16 vCPUs (AMD EPYC), summing to 9.0 min.", "Together these used 3.4 vCPU-hours."]}}